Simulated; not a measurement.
{"formula": "BaSr3Bi2O", "space_group": "I4mm", "property": "large polarons", "method": {"name": "r²SCAN+rVV10, by Fröhlich's model and Feynman's solution of it, from the band masses, the Born charges and the vibrations at Γ, with the response to a field in r²SCAN", "program": "dft", "known_error": "In our tests on six simple semiconductors and halides, the electrons' coupling lay within 20% of the value that follows from measurements in five (listed by Devreese, arXiv:cond-mat/0004497) and was half of it in CuCl (whose measured phonon we took from memory), and holes, edges of d or f bands and compounds of Pb, Bi or Po weren't tested."}, "notes": ["Spin–orbit coupling is left out. Where an edge is made of the levels of Bi, other than s levels, it can change that carrier's mass severalfold, and the other values change with the mass.", "Masses are in electron masses, at the polar phonons' energy from each band edge, and α is the Fröhlich coupling. The model leaves out short-range forces, which can trap a carrier whatever its α.", "Here k is in the reciprocal vectors of the cell that is given.", "The remaining notes are on the crystal's structure and ground state.", "The ground state's two gaps alone don't show whether spin–orbit coupling has inverted the bands.", "Without spin–orbit coupling, the gap in r²SCAN+rVV10 of a compound of Pb, Bi or Po can be far wider than the real one, as it is in PbTe and Bi₂Te₃.", "With spin–orbit coupling a gap in r²SCAN+rVV10 is usually too narrow, unless the bands are inverted, so it needn't be nearer the real one than the gap without."], "caution": "Some of these results are doubtful; see the notes after them.", "values": {"electron_frohlich_coupling": 0.831, "electron_polaron_binding_meV": 18, "electron_polaron_mass_m_e": 0.26, "hole_frohlich_coupling": 1.11, "hole_polaron_binding_meV": 24, "hole_polaron_mass_m_e": 0.39, "mean_longitudinal_polar_phonon_meV": 22}, "structure": {"cell": {"a": 5.041, "c": 17.966}, "sites": [["Ba", "2a", 0, 0, 0], ["Sr", "2a", 0, 0, 0.3346], ["Sr", "4b", 0, 0.5, 0.1768], ["Bi", "2a", 0, 0, 0.5391], ["Bi", "2a", 0, 0, 0.8094], ["O", "2a", 0, 0, 0.1913]], "relaxed_in": "r²SCAN+rVV10", "starting_structure": "a calculated one, made by putting other elements into a structure from the Materials Project or the Crystallography Open Database and relaxing it with the learned potential PET-OMat"}, "ground_state": {"method": "r²SCAN+rVV10", "program": "dft", "energy_above_hull_meV_per_atom": 0, "magnetic_order": "none"}, "notes_on_the_results": {"notes": ["ε∞ is 8.24 and ε₀ is 17.7, and 1/ε∞ − 1/ε₀, as a mean over directions, is 0.0648. The longitudinal polar modes that screen most lie between 13 and 37 meV.", "Electrons, at the zone-boundary point k = (0, 0, 1): the conductivity mass is 0.22, and α uses ⟨√m⟩² = 0.24. Summed over the polar modes, α is 0.83, and with a mean phonon of 22 meV the length √(ħ/2mω) is 27.0 Å. The polaron is bound by 18.1 meV, and its mass is 0.26. With the band's anisotropy, the coupling adds to the polaron's mass, to first order, as α = 0.97 would in a round band. By direction and band, the masses run from about 0.15 to 0.95 or more, so one mass stands for them only roughly.", "Holes, at the zone-boundary point k = (0, 0, 1): the conductivity mass is 0.30, and α uses ⟨√m⟩² = 0.43, over 2 bands. Summed over the polar modes, α is 1.11, and with a mean phonon of 22 meV the length √(ħ/2mω) is 20.2 Å. The polaron is bound by 24.4 meV, and its mass is 0.39. With the band's anisotropy, the coupling adds to the polaron's mass, to first order, as α = 1.45 would in a round band. By direction and band, the masses run from about 0.099 to 6.9 or more, so one mass stands for them only roughly. The band is no ellipsoid, and by a rough estimate its warping could change the polaron's mass by a tenth to a fifth.", "Each band within 0.12 eV of an edge is calculated out to 0.4 Å⁻¹ from it, and interpolated smoothly between the calculated directions. The conductivity mass is from the carriers' mean squared speed in those bands, by Boltzmann's weights. Their kT is set to two fifths of the phonons' energy, so that a parabolic band's current would be carried at that energy.", "For the coupling and the range of masses, a band is taken as a parabola in each direction, which understates α and the polaron's mass where it flattens further out. Where it doesn't reach the phonons' energy, the parabola is fitted where it comes nearest to that, and is rough. In the coupling, a split-off band counts by its Boltzmann factor at 300 K, or is left out if it's over 0.04 eV away and flat in some direction. A polaron's mass is the conductivity mass times the factor that Feynman's whole solution gives for the ellipsoid that best fits its band.", "With so narrow a calculated gap, ε∞ and a light band's mass can be far off, and the polarons' values with them.", "Spin–orbit coupling more than halves the gap in r²SCAN+rVV10, so these values, which leave it out, may be far off."]}, "run_times": {"this_property": ["r²SCAN+rVV10 finite-difference Γ-point phonons with their ground state (7 atoms, 100 k-points): 39 s on 16 vCPUs (Intel Xeon).", "r²SCAN DFPT permittivity and Born charges with their ground state (7 atoms, 100 k-points, 1,600-point k-mesh for the density and further k-points of its own for the field's response): 66 s on 16 vCPUs (Intel Xeon 6975P-C).", "r²SCAN+rVV10 single point with band energies (7 atoms, 75 k-points, bands at 49 k-points): 23 s on 4 vCPUs (Intel Xeon).", "r²SCAN+rVV10 single point with band energies (7 atoms, 75 k-points, bands at 169 k-points): 40 s on 4 vCPUs (Intel Xeon).", "Together these used 32 vCPU-minutes."]}}